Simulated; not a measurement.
{"formula": "CoTa2Se5", "space_group": "Cmcm", "property": "band gap", "method": {"name": "HSE06, without phonons or spin–orbit coupling", "program": "dft", "known_error": "In our tests HSE06 left no gap in two magnets that are measured to have one of about 1 eV or more."}, "notes": ["The calculation keeps the crystal's symmetry, so it could miss a gap that needs orbitals or charges to order, or atoms to pair.", "Spin–orbit coupling, which is left out, can open a gap in a partly filled 4d or 5d shell.", "The remaining notes are on the crystal's structure and ground state.", "Without a U, r²SCAN+rVV10 can turn an insulating sulfide or selenide with moments into a metal, as r²SCAN did GaV₄S₈ in our tests, though most such metals had no gap in HSE06 either.", "r²SCAN+rVV10 can give a metal moments that are too large, or that the real one lacks, and can choose the wrong order."], "caution": "The crystal's structure or ground state is in some doubt; see the notes after the results.", "values": {"band_gap_eV": 0.0}, "structure": {"cell": {"a": 3.446, "b": 13.044, "c": 15.673}, "sites": [["Co", "4c", 0, 0.2004, 0.25], ["Ta", "8f", 0, 0.2791, 0.6117], ["Se", "4c", 0, 0.8271, 0.25], ["Se", "8f", 0, 0.0804, 0.1386], ["Se", "8f", 0, 0.3517, 0.0483]], "relaxed_in": "r²SCAN+rVV10", "starting_structure": "a guess, made by putting other elements into another crystal's structure, and relaxing or resizing it with learned potentials"}, "ground_state": {"method": "r²SCAN+rVV10", "program": "dft", "energy_above_hull_meV_per_atom": 0, "band_gap_eV": 0.0, "band_gap_with_spin_orbit_eV": 0.0, "magnetic_order": "ferromagnetic", "kind_of_order_is_decided_in_this_method": false}, "notes_on_the_results": {"notes": ["The valence and conduction bands overlap, by at least 0.41 eV.", "Neither spin has a gap at the Fermi level in HSE06.", "The remaining notes are on the crystal's structure and ground state.", "The magnetic order is undecided, since the lowest states are too close to rank with confidence."]}, "run_times": {"this_property": ["HSE06 single point with band energies (16 atoms, 40 k-points, bands at 10 k-points, spin-polarised): 1.7 min on 16 vCPUs (AMD EPYC).", "HSE06 single point with band energies (16 atoms, 40 k-points, bands at 10 k-points, spin-polarised): 1.8 min on 32 vCPUs (AMD EPYC).", "PBEsol+U single point, 3 runs (16 atoms, 12 k-points, spin-polarised): 11 to 16 s each on 4 vCPUs (AMD EPYC), summing to 41 s.", "PBEsol+U search for the lowest filling of the orbitals (16 atoms, 12 k-points, spin-polarised, light settings): 2.9 min on 4 vCPUs (AMD EPYC).", "PBEsol+U single point, 2 runs (16 atoms, 12 k-points, spin-polarised): 39 to 97 s each on 4 vCPUs (AMD EPYC).", "Together these used 1.8 vCPU-hours."]}}